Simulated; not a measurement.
{"formula": "Ag2ZnSiO4", "space_group": "I-4", "property": "vacancy", "of": {"defect": "Si vacancy", "ends_as": "Ag on Si's site, 4.1 Å from a vacancy of Ag", "charge": 0}, "method": {"name": "r²SCAN supercell, relaxed in a fixed cell", "program": "dft", "known_error": "In 25 pure metals the vacancy's energy was 0.3 eV from the measured one on average and up to 1.1 eV off, and five vacancies other than O's in compounds with a gap were 0.2 to 1.1 eV too low; no alloy or metallic compound was checked, and of magnetic compounds only two oxides, whose O vacancies were 0.3 and 0.9 eV too high."}, "notes": ["Those differ slightly, which adds to the error of any difference between the runs, and can by itself fail a check.", "It is in a supercell of 64 atoms that repeats every 10.0 Å.", "In the compound the chemical potential of Si is at most its element's, and wherever it is lower, the vacancy costs less by as much.", "Only the neutral defect was calculated, though in a crystal with a gap a charged one may cost less.", "The remaining notes are on the crystal's structure and ground state.", "r²SCAN puts Cu's and Ag's filled d levels too high, so such a compound's gap is typically 0.8 to 1.5 eV too narrow, and can close."], "caution": "Some of these results are doubtful; see the notes after them.", "values": {"formation_energy_with_its_atom_put_in_its_element_eV": 11.98, "the_same_with_no_atom_moved_eV": 14.79, "element_as": "Si (space group Fd-3m)", "change_of_net_moment_muB": 2.0}, "structure": {"cell": {"a": 4.996, "c": 8.272}, "sites": [["Ag", "2a", 0, 0, 0], ["Ag", "2c", 0, 0.5, 0.25], ["Zn", "2b", 0, 0, 0.5], ["Si", "2d", 0, 0.5, 0.75], ["O", "8g", 0.1519, 0.2773, 0.6376]], "relaxed_in": "r²SCAN", "starting_structure": "a calculated one from the Alexandria database"}, "ground_state": {"method": "r²SCAN", "program": "dft", "energy_above_hull_meV_per_atom": 14, "magnetic_order": "none"}, "notes_on_the_results": {"notes": ["Relaxing moves the nearest atoms: 4 O by 0.27 to 0.49 Å outwards. One Ag atom moves into the empty site and leaves its own, so the defect is an antisite, 4.1 Å from a vacancy of Ag. The distances that shorten by 0.4 Å or more, to under 3.6 Å, are 2 Ag–O from 3.48 to 1.99 Å, 2 Ag–O from 5.24 to 2.12 Å, 2 Ag–Ag from 6.69 to 3.44 Å, 2 Ag–Zn from 6.69 to 3.48 Å and 2 Ag–O from 3.48 to 2.99 Å.", "The crystal's gap in r²SCAN is 0.89 eV, and the vacancy leaves 3.0 empty states in it, about 0.4 eV above the valence band (from 0.1 to 0.6 eV in this cell). Further empty levels lie down to about 0.2 eV under the conduction band, and its filled levels lie up to about 0.1 eV above the valence band.", "Many real oxides, nitrides and halides trap a hole on one or two anions beside a cation's vacancy, and a functional without exact exchange tends to spread it. So such a vacancy's empty levels may lie much deeper in the gap, and nothing here shows that it is a shallow acceptor.", "A learned potential (PET-OMat) gave DFT its first guess. It also pushed the atoms around this vacancy to look for other minima, and the lowest that it reached in that way led DFT to the same energy as another starting structure. Five further starting structures for DFT had a new bond or two between the vacancy's anions, or one anion moved into the empty site. Those gave no clearly lower form. The potential also relaxed nearby atoms of other elements into the empty site. Only its lowest result was a further starting structure for DFT, with one Ag moved in from 4.1 Å away, though the nearest Ag lies at 3.2 Å. That led to the lowest form. No run began with a new bond between the anions around the site that the Ag left, which might lower the form with the moved Ag. A form with the site still empty could persist behind a barrier, which wasn't calculated. Such a search can miss a still lower form. Also relaxed: the same site from a starting structure with bonded anions, 0.54 eV higher (its largest move is O's 1.14 Å, its shortest new contact is O–O at 1.40 Å and its highest filled level lies about 0.3 eV above the valence band); the same site from its first guess, 0.62 eV higher (its largest move is Ag's 0.90 Å, its shortest new contact is Ag–O at 2.26 Å and its highest filled level lies about 0.2 eV above the valence band); the same site from a starting structure with bonded anions, 0.72 eV higher (its largest move is O's 1.06 Å, its shortest new contact is O–O at 1.35 Å and its highest filled level lies about 0.6 eV above the valence band); the same site from a starting structure with an anion in the empty site, 0.89 eV higher; the same site from a starting structure with bonded anions, 1.11 eV higher; the same site from a starting structure with bonded anions, 1.92 eV higher. Part of that comparison is only on the relaxation's coarser k-points."]}, "run_times": {"this_property": ["The learned potential PET-OMat, relaxations of a supercell with a vacancy (63 atoms, 1 defect position): 71 s on 16 vCPUs (AMD EPYC).", "r²SCAN relaxation in a fixed cell, 13 runs (63 atoms, 16 k-points): from 18 s (6 steps) to 4.2 min (spin-polarised, 11 steps) on 16 vCPUs, summing to 24 min.", "r²SCAN single point, 21 runs (63 atoms, spin-polarised): from 14 s (16 k-points) to 3.7 min (4×4×4 k-mesh) on 16 vCPUs, summing to 25 min.", "r²SCAN single point, 2 runs (8 atoms): 9 s (128 k-points) and 22 s (8×8×8 k-mesh) on 4 vCPUs (Intel Xeon).", "r²SCAN single point, 3 runs (63 atoms, 16 k-points, spin-polarised): 3.8 to 7.4 min each on 16 vCPUs (Intel Xeon), summing to 16 min.", "r²SCAN single point (63 atoms, 16 k-points, spin-polarised): 18 min on 32 vCPUs (Intel Xeon).", "r²SCAN relaxation in a fixed cell, 2 runs (16 k-points): 9.5 min (64 atoms, 10 steps) and 10 min (63 atoms, 6 steps) on 4 vCPUs (Intel Xeon).", "r²SCAN relaxation in a fixed cell (63 atoms, 16 k-points, spin-polarised, 4 steps): 48 s on 16 vCPUs (Intel Xeon).", "r²SCAN single point, 6 runs (63 atoms, 16 k-points, spin-polarised): 2.1 to 13 min each on 4 vCPUs (Intel Xeon), summing to 42 min.", "r²SCAN single point (63 atoms, 4×4×4 k-mesh, spin-polarised): 6.3 min on 16 vCPUs (Intel Xeon).", "Together these used 33 vCPU-hours.", "Its runs, timed or not, include those on the perfect crystal, but not any shared ones behind its element's energy.", "Besides those, the learned potential PET-OMat, relaxations with an atom of another element moved into the empty site: 7 min on 16 vCPUs (AMD EPYC), for 64 vacancies at once."]}}